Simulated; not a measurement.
{"formula": "Sr3CaGa2", "space_group": "Immm", "property": "magnetic moments under pressure", "method": {"name": "r²SCAN, from cells of slightly less and more volume with the shape and atoms relaxed, at 0 K", "program": "dft", "known_error": "In our tests of r²SCAN on three strongly magnetic metals, the net moment's fall with pressure was within 12% of the measured one in two of them, but three times too small in YFe₂, and in 29 crystals whose d ln m/d ln V was 1 or more, another meta-GGA found no magnetic order in half, and typically differed by a factor of two in the rest."}, "caution": "The crystal's structure or ground state is in some doubt; see the notes after the results.", "structure": {"cell": {"a": 5.094, "b": 5.298, "c": 15.977}, "sites": [["Sr", "2a", 0, 0, 0], ["Sr", "4j", 0.5, 0, 0.1884], ["Ca", "2c", 0.5, 0.5, 0], ["Ga", "4j", 0.5, 0, 0.3863]], "relaxed_in": "r²SCAN", "starting_structure": "a calculated one from the Alexandria database"}, "values": {"log_moment_slope_with_log_volume": 1.11, "hydrostatic_bulk_modulus_GPa": 22.4}, "ground_state": {"method": "r²SCAN", "program": "dft", "energy_above_hull_meV_per_atom": 110, "magnetic_order": "ferromagnetic", "kind_of_order_is_decided_in_this_method": false}, "notes_on_the_results": {"notes": ["With 2% less and more volume (steps of 0.02 in ln V), and the shape and atoms relaxed, in the same magnetic order, the pressure changes by +0.47 and −0.43 GPa, which is a bulk modulus of 22.4 GPa. Each 1% of volume changes a by 0.43%, b by 0.42% and c by 0.15%.", "The integral of the spin density's size, which is 0.21 μB per atom, changes by −1.96% when squeezed and by +2.47% when stretched, so d ln m/d ln V is 1.11. The net moment changes by +0.023 and −0.029 μB per formula unit.", "The remaining notes are on the crystal's structure and ground state.", "The magnetic order is undecided, since no order with opposed spins was tried. DFT often gives a metal weak moments that the real one lacks, so this one's may not be real."]}, "run_times": {"this_property": ["r²SCAN relaxation in a fixed cell, 8 runs (6 atoms, 400 k-points, spin-polarised): from 13 s (3 steps) to 40 s (2 steps) on 16 vCPUs, summing to 3.9 min."]}}